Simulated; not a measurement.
{"formula": "MgScInCl6", "space_group": "P-31c", "property": "spin–orbit splittings at the band edges", "method": {"name": "r²SCAN with spin–orbit coupling", "program": "dft", "known_error": "In our tests on 11 semiconductors with no atom heavier than tellurium, r²SCAN's split-off energies were typically 5% under the measured ones (in Carrier and Wei, arXiv:cond-mat/0403409), while its gaps are usually too narrow, and its spin splittings have had only one test against measurement (Sakano et al., arXiv:1205.3005)."}, "notes": ["The bands, and so the gap, were made self-consistent with spin–orbit coupling, with no atom moved.", "The crystal has an inversion, which with time reversal keeps every level twofold, so no band's spins are split.", "The remaining notes are on the crystal's structure and ground state.", "The gap of a halide in r²SCAN+rVV10 is typically 25 to 35% too narrow, by our tests."], "structure": {"cell": {"a": 6.485, "c": 13.614}, "sites": [["Mg", "2c", "1/3", "2/3", 0.25], ["Sc", "2d", "2/3", "1/3", 0.25], ["In", "2b", 0, 0, 0], ["Cl", "12i", 0.0008, 0.3738, 0.6449]], "relaxed_in": "r²SCAN+rVV10", "starting_structure": "a calculated one from the Alexandria database"}, "values": {"r²SCAN_gap_without_the_coupling_eV": 2.73, "r²SCAN_gap_with_the_coupling_eV": 2.72, "valence_top_at": "Γ", "conduction_bottom_at": "M", "valence_spin_splitting_meV": 0, "valence_spin_splitting_coefficient_α_eV_Å": 0, "conduction_spin_splitting_meV": 0, "conduction_spin_splitting_coefficient_α_eV_Å": 0}, "ground_state": {"method": "r²SCAN+rVV10", "program": "dft", "energy_above_hull_meV_per_atom": 16, "magnetic_order": "none"}, "notes_on_the_results": {"notes": ["Without the coupling, neither edge is a threefold level that lies clear of the other bands, so no split-off energy is given."]}, "run_times": {"this_property": ["r²SCAN single point, 2 runs (18 atoms): 12 s (32 k-points) and 20 s (108 k-points) on 4 vCPUs (Intel Xeon).", "r²SCAN single point with band energies, 2 runs (18 atoms, 32 k-points): 6 s (bands at 38 k-points) and 8 s (bands at 21 k-points) on 16 vCPUs.", "r²SCAN+SOC single point with band energies (18 atoms, 32 k-points, with a search for the band edges over many further k-points): 11 s on 16 vCPUs (AMD EPYC).", "Together these used 8.8 vCPU-minutes."]}}